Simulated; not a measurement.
{"formula": "Rb3Pb4F12", "space_group": "Im-3", "property": "relaxed structure and formation energy", "method": {"name": "r²SCAN", "program": "dft", "known_error": "On oxides and halides in our tests, it missed measured formation enthalpies by 0.07 eV per atom and volumes by 1% on average. Its competing phases and elements may have used any of our builds. Put on one zero, their energies agreed within 0.13 meV per atom in nine of ten, but about one magnetic run in fifty ended in another state."}, "notes": ["A learned potential took the relaxation's first steps, and DFT finished it. No distortion of lower symmetry was looked for, except any that an order of spins or orbitals brings, so the crystal may be unstable against one.", "The values with spin–orbit coupling rest on a further run, with no atom moved. All the others leave it out. In our tests on four compounds of Pb, formation energies lay 0.12 eV per atom below measured enthalpies on average without the coupling, and 0.03 below with it.", "The hull is built from a list of measured and predicted phases of these elements, in the same method. Most of those were relaxed by a learned potential and then loosely by DFT, which in a few left the potential's cell as it was.", "Without spin–orbit coupling, which lowers free atoms of Tl, Pb, Bi and Po, the cohesive energy is too high.", "The states at the Fermi level are averaged over about 0.1 eV.", "The formation energy is relative to bcc Rb, fcc Pb and F₂ molecules.", "Our list of phases has no other structure of this formula, so none was compared."], "caution": "Some of these results are doubtful; see the notes after them.", "structure": {"cell": {"a": 9.345}, "sites": [["Rb", "6b", 0, 0.5, 0.5], ["Pb", "8c", 0.25, 0.25, 0.25], ["F", "24g", 0, 0.2315, 0.294]], "relaxed_in": "r²SCAN", "before_relaxation": {"source": "a calculated one from the Alexandria database", "space_group": "Im-3", "cell": {"a": 9.464}, "sites": [["Rb", "6b", 0, 0.5, 0.5], ["Pb", "8c", 0.25, 0.25, 0.25], ["F", "24g", 0, 0.229, 0.2928]]}}, "values": {"formation_energy_eV_per_atom": -2.594, "energy_above_hull_meV_per_atom": 61, "cohesive_energy_eV_per_atom": 3.86, "band_gap_eV": 0.0, "states_at_fermi_level_per_eV_per_atom": 0.16, "unenhanced_sommerfeld_coefficient_mJ_per_K2_per_mol_of_atoms": 0.38, "density_g_per_cm3": 5.34, "volume_Å3_per_atom": 21.48, "magnetic_order": "none", "formation_energy_with_spin_orbit_eV_per_atom": -2.518, "band_gap_with_spin_orbit_eV": 0.0, "states_at_fermi_level_with_spin_orbit_per_eV_per_atom": 0.16, "dimensions_of_bonding": 3, "is_polar": false, "nearest_neighbours_Å": {"Pb–F": 2.38, "Rb–F": 2.9}, "neighbours": {"Rb": "8 F (4 at 2.90 and 4 at 3.16 Å) [4 more F at 3.72 Å]", "Pb": "6 F at 2.38 Å [PbF₆ octahedron, angles 84 to 96°]", "F": "2 Pb at 2.38 Å (158° apart) and 2 Rb at 2.90 and 3.16 Å"}, "lowest_mixture_of_other_formulas": [{"formula": "RbPbF3", "space_group": "Pnma", "share_of_atoms": 0.526, "formation_energy_eV_per_atom": -2.706, "structure_is_by_analogy": true}, {"formula": "PbF2", "space_group": "Fm-3m", "share_of_atoms": 0.237, "formation_energy_eV_per_atom": -2.557, "structure_is_from": "the Materials Project"}, {"formula": "Rb2PbF6", "space_group": "P-3m1", "share_of_atoms": 0.237, "formation_energy_eV_per_atom": -2.636, "structure_is_by_analogy": true}], "energy_above_that_mixture_meV_per_atom": 61}, "notes_on_the_results": {"notes": ["Through its 6 F, Pb shares corners with 6 Pb (Pb–F–Pb 158°). That count leaves out Rb.", "The relaxed crystal is itself among the listed phases, one from Alexandria.", "No moments survive from a start with parallel spins.", "In our runs, under 1% of the halogen-rich crystals that began from a measured structure were metals without moments. So the real crystal may distort, split its valences or take moments, and have a gap, though HSE06 seldom opened one in such a metal's own structure."]}, "run_times": {"relaxation_and_ground_state": ["The learned potential PET-MAD, first guess at the structure, which DFT may not use (19 atoms): 13 s on 4 vCPUs (AMD EPYC).", "r²SCAN single point, 4 runs (19 atoms): from 10 s (4×4×4 k-mesh, light settings) to 24 s (6×6×6 k-mesh) on 4 vCPUs (Intel Xeon), summing to 65 s.", "r²SCAN relaxation (19 atoms, 5×5×5 k-mesh, 4 steps): 8 s on 16 vCPUs (Intel Xeon).", "r²SCAN single point with band energies (19 atoms, 5×5×5 k-mesh, bands at 35 k-points): 9 s on 16 vCPUs (Intel Xeon).", "r²SCAN single point with density of states (19 atoms, 4×4×4 k-mesh, 8×8×8 k-mesh for the density of states): 10 s on 16 vCPUs (Intel Xeon).", "r²SCAN+SOC single point with density of states (19 atoms, 4×4×4 k-mesh, 8×8×8 k-mesh for the density of states): 49 s on 16 vCPUs (Intel Xeon).", "Together these used 25 vCPU-minutes."]}}